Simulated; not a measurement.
{"formula": "Ni6RhGe", "space_group": "C2/m", "property": "electric field gradients and quadrupole couplings", "method": {"name": "r²SCAN", "program": "our DFT code", "known_error": "In our tests on 74 crystals, none a known magnet or with a U, 83 quadrupole couplings lay typically 10% from the measured ones, but small ones can be far off, and in four salts with nearly degenerate d orbitals Fe's Mössbauer splittings were mostly 1.6 to 3 times too large."}, "notes": ["The gradients are for atoms at rest. Vzz is the tensor's principal value of largest size. A coupling is the size of eQVzz/h, for the isotope's tabulated quadrupole moment Q (Stone, IAEA, INDC(NDS)-0833, 2021). A site's number counts its element's sites in the structure's order.", "The gradients are those of the magnetic state, whose order, uneven filling of the orbitals or slight distortion can give a site a gradient or an asymmetry that the structure's symmetry forbids. Where it makes a site's atoms differ, the largest is given. An NQR line leaves out the hyperfine field of that order, which would split it.", "The remaining notes are on the crystal's structure and ground state.", "r²SCAN can give a metal moments that are too large, or that the real one lacks, and can choose the wrong order."], "caution": "Some of these results are doubtful; see the notes after them.", "structure": {"cell": {"a": 7.983, "b": 3.569, "c": 7.059, "beta": 116.29}, "sites": [["Ni", "4i", 0.2477, 0, 0.8707], ["Ni", "4i", 0.2491, 0, 0.3771], ["Ni", "4i", 0.498, 0, 0.2522], ["Rh", "2a", 0, 0, 0], ["Ge", "2c", 0, 0, 0.5]], "relaxed_in": "r²SCAN", "starting_structure": "a calculated one from the Alexandria database"}, "values": {"sites": {"Ni1": {"Vzz_1e21_V_per_m2": 1.05, "asymmetry": 0.63, "isotope": "61Ni", "quadrupole_coupling_size_MHz": 4.1, "highest_NQR_line_MHz": 2.18}, "Ni2": {"Vzz_1e21_V_per_m2": 0.68, "asymmetry": 0.85, "isotope": "61Ni", "quadrupole_coupling_size_MHz": 2.67, "highest_NQR_line_MHz": 1.49}, "Ni3": {"Vzz_1e21_V_per_m2": -1.74, "asymmetry": 0.6, "isotope": "61Ni", "quadrupole_coupling_size_MHz": 6.83, "highest_NQR_line_MHz": 3.61}, "Rh": {"Vzz_1e21_V_per_m2": 2.24, "asymmetry": 0.49}, "Ge": {"Vzz_1e21_V_per_m2": 0.76, "asymmetry": 0.34, "Vzz_axis": "at 42° to its shortest bond (to Ni)", "isotope": "73Ge", "quadrupole_coupling_size_MHz": 3.61, "highest_NQR_line_MHz": 0.597}}}, "ground_state": {"method": "r²SCAN", "program": "our DFT code", "energy_above_hull_meV_per_atom": 81, "magnetic_order": "ferromagnetic"}, "notes_on_the_results": {"notes": ["By Löwdin's projections, Ge's p orbital along the axis of Vzz holds 1.10 electrons, and the two across it 1.09 each on average. These counts move charge from anions to cations, so they compare only between sites with like neighbours, and to about 0.03 electron. In our tests an imbalance of under 0.2 electron followed the gradient poorly.", "The gradient at Ni1, Ni2 and Ni3 is less sure than the known error says. In our repeats of gradients over 0.3 × 10²¹ V/m² that passed our other checks, our DFT code's and VASP's sizes differed by over a quarter at 17 of 48 sites of Ni and 12 of 44 of Ir, against 4% of all others.", "At Ni1, Ni2, Ni3 and Rh, a coarser mesh of k-points may change the gradient by up to a quarter, or by 0.04 × 10²¹ V/m² where it is small.", "Where the asymmetry is near 1, Vzz's sign and axis say little.", "The remaining notes are on the crystal's structure and ground state.", "The ground state leaves out spin–orbit coupling, which is strong on Rh, and can change or remove the moments, and with them the order and any gap."]}, "run_times": {"this_property": ["Our DFT code, r²SCAN single point with electric field gradients, 2 runs (8 atoms, spin-polarised): 1.7 min (2,100 k-points) and 3.3 min (4,752 k-points) on 16 vCPUs (AMD EPYC).", "Our DFT code, r²SCAN single point (8 atoms, 1,176 k-points, spin-polarised): 58 s on 16 vCPUs (AMD EPYC).", "Together these used 96 vCPU-minutes."]}}